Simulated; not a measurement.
{"formula": "TiVAs", "space_group": "Pnma", "property": "electric field gradients and quadrupole couplings", "method": {"name": "r²SCAN", "program": "dft", "known_error": "In our tests on 74 crystals, 83 quadrupole couplings of various elements lay typically 10% from the measured ones, and within 25% four times in five, though small ones can be far off."}, "notes": ["The gradients are for atoms at rest. Vzz is the tensor's principal value of largest size. A coupling is the size of eQVzz/h, for the isotope's tabulated quadrupole moment Q (Stone, IAEA, INDC(NDS)-0833, 2021)."], "caution": "Some of these results are doubtful; see the notes after them.", "structure": {"cell": {"a": 6.502, "b": 3.437, "c": 7.889}, "sites": [["Ti", "4c", 0.0522, 0.25, 0.1671], ["V", "4c", 0.1289, 0.25, 0.5583], ["As", "4c", 0.2467, 0.25, 0.8596]], "relaxed_in": "r²SCAN", "starting_structure": "a calculated one from the Open Quantum Materials Database"}, "values": {"sites": {"Ti": {"Vzz_1e21_V_per_m2": -1.6, "asymmetry": 0.86, "isotope": "49Ti", "quadrupole_coupling_size_MHz": 9.56, "highest_NQR_line_MHz": 1.89}, "V": {"Vzz_1e21_V_per_m2": -3.3, "asymmetry": 0.36, "isotope": "51V", "quadrupole_coupling_size_MHz": 4.15, "highest_NQR_line_MHz": 0.878}, "As": {"Vzz_1e21_V_per_m2": 3.66, "asymmetry": 0.16, "Vzz_axis": "at 86° to its shortest bond (to V)", "isotope": "75As", "quadrupole_coupling_size_MHz": 27.5, "highest_NQR_line_MHz": 13.8}}}, "ground_state": {"method": "r²SCAN", "program": "dft", "energy_above_hull_meV_per_atom": 0, "magnetic_order": "none"}, "notes_on_the_results": {"notes": ["By Löwdin's projections, As's p orbital along the axis of Vzz holds 1.32 electrons, and the two across it 1.31 each on average. These counts move charge from anions to cations, so they compare only between sites with like neighbours, and to about 0.03 electron. In our tests an imbalance of under 0.2 electron followed the gradient poorly.", "At Ti and V, a coarser mesh of k-points may change the gradient by up to a quarter, or by 0.04 × 10²¹ V/m² where it is small.", "Where the asymmetry is near 1, Vzz's sign and axis say little."]}, "run_times": {"this_property": ["r²SCAN single point with electric field gradients, 2 runs (12 atoms): 10 s (540 k-points) and 16 s (1,092 k-points) on 16 vCPUs (AMD EPYC).", "r²SCAN single point (12 atoms, 540 k-points): 16 s on 16 vCPUs (Intel Xeon).", "Together these used 11 vCPU-minutes."]}}